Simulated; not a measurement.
{"formula": "Sr2DySbO6", "space_group": "P2_1/c", "property": "orbital make-up of the electronic states", "method": {"name": "r²SCAN, with Löwdin's projections of the states", "program": "our DFT code", "known_error": "In our tests on 61 crystals, our DFT code and VASP agreed within 0.05 eV on a centre and 1 point on a share nine times in ten, but another choice of orbitals often changes a share by 10 to 60% of itself, and typically moves a centre by 0.1 eV, or by 0.3 for an early metal's d and 0.7 for a metal's p."}, "notes": ["Our DFT code projects the states on free atoms' orbitals, made orthogonal by Löwdin's method, and our own script averages over energy, so counts and shares are approximate.", "A shell's centre is the mean energy of the middle 80% of its filled states, over all its element's atoms, and its marks are the means around their 10% and 90% points. Its count includes its share of the bonds, so a formally empty shell has one too.", "What a shell has below the lowest energy that is counted, as in the 2s bands of N, O and F, is left out, so its count can be short.", "Energies are from the valence-band top, and states are counted down to −12 eV, or −17 for Sb 5s. A shell may have gaps between its marks, so its centre is a mean and needn't be a level. Weight in a distant band can pull a mark far out, and the centre too.", "The shares of the highest filled and the lowest empty state are means over any states that are degenerate with them. Those within 0.3 eV can differ, since a flatter band nearby can outweigh that state.", "The empty d shell of Sr is projected on for the shares, and not for the counts.", "The d shells of Sr and Dy are wide enough to take in part of the neighbours' states, so their weight in the filled states can be too high.", "These states are calculated without spin–orbit coupling, which would split Sb 5p.", "The remaining notes are on the crystal's structure and ground state.", "Dy is calculated as trivalent, with its 4f electrons held in the core, so their moment and levels are left out. Its PAW file is pslibrary's, regenerated with an added f projector that was set by agreement with VASP.", "The gap in r²SCAN is usually too narrow, but the 4f levels that are left out, above all Pr's and Tb's, can really lie inside a wide gap, and make the real one narrower still.", "The ground state's values with spin–orbit coupling are our DFT code's without it, plus the changes that VASP finds in r²SCAN, since our DFT code can't add it with our PAW files that hold 4f electrons in the core."], "caution": "Some of these results are doubtful; see the notes after them.", "structure": {"cell": {"a": 5.815, "b": 5.865, "c": 10.07, "beta": 125.04}, "sites": [["Sr", "4e", 0.2583, 0.0329, 0.7505], ["Dy", "2a", 0, 0, 0], ["Sb", "2d", 0.5, 0, 0.5], ["O", "4e", 0.1894, 0.02, 0.2651], ["O", "4e", 0.2683, 0.7007, 0.039], ["O", "4e", 0.3437, 0.2279, 0.0413]], "relaxed_in": "r²SCAN", "starting_structure": "a calculated one from the Materials Project"}, "values": {"filled_shells": {"Dy 5d": {"electrons_per_atom": 1.3, "centre_eV": -2.16, "lower_mark_eV": -4.3, "upper_mark_eV": -0.9}, "Sb 5s": {"electrons_per_atom": 0.7, "centre_eV": -7.0, "lower_mark_eV": -7.8, "upper_mark_eV": -6.8}, "Sb 5p": {"electrons_per_atom": 1.1, "centre_eV": -3.81, "lower_mark_eV": -4.2, "upper_mark_eV": -3.2}, "O 2p": {"electrons_per_atom": 5.1, "centre_eV": -1.47, "lower_mark_eV": -3.9, "upper_mark_eV": -0.3}}, "shares_within_0.3_eV_of_the_valence_band_top_percent": {"O 2p": 95, "Sr 4d": 2, "Dy 5d": 1, "the rest": 2}, "shares_within_0.3_eV_of_the_conduction_band_bottom_percent": {"Sb 5s": 21, "O 2p": 20, "Dy 5d": 4, "Sr 4d": 1, "the rest": 54}, "shares_of_the_highest_filled_state_percent": {"O 2p": 95, "Sr 4d": 2, "Dy 5d": 1, "the rest": 2}, "shares_of_the_lowest_empty_state_percent": {"Sb 5s": 17, "O 2p": 16, "the rest": 66}}, "ground_state": {"method": "r²SCAN", "program": "our DFT code", "energy_above_hull_meV_per_atom": 0, "magnetic_order_without_4f_moments": "none"}, "notes_on_the_results": {"notes": ["The rest of the states lies in shells that aren't named, such as most elements' outer s, or in no orbital, as between the atoms. At the conduction-band bottom it is so large that the named shells are a poor description. Most metals' empty p shells aren't projected on, so their neighbours' counts and shares take in part of that weight.", "The remaining notes are on the crystal's structure and ground state.", "Learned potentials relaxed some other structures of this formula and put them higher, and DFT didn't calculate them, so one may still be lower."]}, "run_times": {"this_property": ["Our DFT code, r²SCAN single point with density of states, 2 runs (20 atoms, 75 k-points, 700-point k-mesh for the density of states): 44 to 47 s each on 16 vCPUs (AMD EPYC).", "Of these, the runs added for the analysis of the shells (methods run: r²SCAN) used 13 vCPU-minutes.", "Of these, the runs added for the analysis of the band edges (methods run: r²SCAN) used 12 vCPU-minutes.", "A calculation may also rest on runs that weren't added for it."]}}